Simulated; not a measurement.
{"formula": "NaAlF4", "space_group": "Cmcm", "property": "surface energy and band edges", "of": {"face": "(0 0 1)", "termination": "half a plane of F, with NaAlF at 1.27 Å beneath it as cut"}, "method": {"name": "r²SCAN on a slab, with HSE06 for the band edges that are marked so", "program": "dft", "known_error": "In our tests on ten faces, ionisation energies were on average 0.4 eV off in HSE06 and 0.8 in r²SCAN, and up to 1.1 and 1.7 too low (MgO), and seven faces' affinities 0.3 and 0.4 eV off on average, and up to 0.9 and 1.2; the surface energy is untested."}, "notes": ["The band edges are the crystal's own, and leave out the face's states in the gap.", "The cut leaves half of one plane on each side, and a face that ends in a whole plane can have very different values.", "The cut breaks 14.8 Na–F (2.31 Å) and 3.7 Al–F (1.83 Å) bonds per nm², for the two new faces together.", "The slab is bare and stoichiometric. A learned potential (PET-OMat) chose its cut and starting positions, from which r²SCAN relaxed it, with its middle held. A reconstruction may have been missed.", "The remaining notes are on the crystal's structure and ground state.", "The gap of a halide in r²SCAN is typically 25 to 35% too narrow, by our tests."], "caution": "Some of these results are doubtful; see the notes after them.", "values": {"surface_energy_J_per_m2": 0.76, "ionisation_energy_eV": 9.8, "electron_affinity_eV": 2.06, "ionisation_energy_hse06_eV": 10.94, "electron_affinity_hse06_eV": 1.75, "gap_at_face_eV": 6.7, "filled_surface_states_above_valence_top_eV": 0.86, "empty_surface_states_below_conduction_bottom_eV": 0.18, "tensile_surface_stress_averaged_over_directions_N_per_m": 1.1, "outer_atoms_move_out_from_slab_middle_A": {"F": {"least": -0.34, "greatest": 0.04}}}, "structure": {"cell": {"a": 3.622, "b": 14.913, "c": 5.251}, "sites": [["Na", "4c", 0, 0.3046, 0.25], ["Al", "4c", 0, 0.0852, 0.25], ["F", "4a", 0, 0, 0], ["F", "4c", 0, 0.581, 0.25], ["F", "8f", 0, 0.1701, 0.487]], "relaxed_in": "r²SCAN", "starting_structure": "a measured one from the Crystallography Open Database", "slab": {"atoms": 72, "thickness_A": 15.8, "surface_cell": {"a": 7.24, "b": 7.67, "gamma": 103.7}}}, "ground_state": {"method": "r²SCAN", "program": "dft", "energy_above_hull_meV_per_atom": 2, "magnetic_order": "none"}, "notes_on_the_results": {"notes": ["The gap is wider than any in our tests, so the band edges may be off by more than in those.", "Another cut of this face gives 0.71 J/m²."]}, "run_times": {"this_property": ["The learned potential PET-OMat, first guess at the structure, which DFT may not use (12 atoms): 10 s on 4 vCPUs (AMD EPYC).", "The learned potential PET-OMat, screening and relaxations of candidate slabs, 3 runs (at most 128 atoms): from 92 s (1 face) to 15 min (14 faces) on 16 vCPUs (AMD EPYC), summing to 20 min.", "r²SCAN relaxation in a fixed cell, 8 runs (cell with vacuum): from 6 s (36 atoms, 20 k-points, 2 steps) to 49 s (108 atoms, 8 k-points, 7 steps) on 16 vCPUs (AMD EPYC), summing to 3.4 min.", "r²SCAN single point, 9 runs: from 7 s (24 atoms, 45 k-points) to 23 s (36 atoms, 24 k-points, cell with vacuum) on 4 vCPUs, summing to 2.3 min.", "r²SCAN single point, 7 runs (cell with vacuum): from 8 s (48 atoms, 4 k-points) to 30 s (72 atoms, 12 k-points) on 16 vCPUs, summing to 2.4 min.", "r²SCAN single point with band energies, 4 runs (cell with vacuum): from 16 s (36 atoms, 24 k-points, bands at 33 k-points) to 70 s (108 atoms, 8 k-points, bands at 18 k-points) on 16 vCPUs, summing to 2.6 min.", "r²SCAN single point with band energies, 2 runs (12 atoms, bands at 1 k-point): 5 s (36 k-points) and 5 s (48 k-points) on 4 vCPUs (AMD EPYC).", "HSE06 single point, 5 runs: from 6 s (12 atoms, 36 k-points) to 54 s (72 atoms, 3 k-points, cell with vacuum) on 16 vCPUs, summing to 2.6 min.", "Together these used 8.4 vCPU-hours.", "These runs were for 4 cuts of its faces together."]}}